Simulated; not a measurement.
{"series": "A molecule breaks one of a surface atom's bonds (the proton's relay: none; the surface: Si(100)-(2×1), with one I on each dimer atom; the site: 1; the bond: to *SiI (a dimer bond); the atom's end groups: I; the atom's bonds to the solid: 3)", "what_changes": "the etchant", "about": "These values are gathered from the members' own records, and the series may have further members that aren't given here. A pair of members is compared in the methods that have both. The methods disagree on it if two put it in opposite orders, each by more than any stated margin, and it's otherwise too close to tell if one is within that margin. Signs are counted likewise. A percentage is null where the mean size is within the margin. Agreement between methods doesn't show that they're right.", "quantities": [{"quantity": "the adsorption energy, in eV", "methods_and_checks": [{"for": ["HI"], "about": "Plane-wave PAW DFT on slabs in the DFT code, with no zero-point terms. A learned potential proposed the structures, r²SCAN+rVV10 converged them, and any other method is a single point on those. Where 17 saddles from the same search were set against experiments, mostly for small molecules on silicon and metals, r²SCAN+rVV10's energy from the gas was off by 0.38 eV on average (70% of their mean size), and too low in 16. Against seven measured activation energies of eliminations from silanes, halodisilanes and germanes in the gas, r²SCAN+rVV10 with zero-point terms was off by 0.18 eV on average (8%), and missed our mark on the changes between like reactions (0.28 eV off, or about 100% of their mean size). On those molecules ωB97M-V (7%) and CCSD(T) (5%) met our marks. The highest step of one atom's removal didn't predict the measured activation energies of eight whole etches of Si and SiO₂, and missed our mark. Three of those, all by halogens or their atoms, had a stage for which no path to a stable product was found, and the other five were off by 0.8 eV on average (about 80%). RPBE has no dispersion term, so can put a state that dispersion binds, as it does a large adsorbed molecule, far too high. The methods' agreement is therefore also counted without it. A value “on a cluster” is a hybrid's on the slab, corrected to the named method on a cluster that is cut from it, and so isn't independent of that hybrid's."}, {"for": ["I₂"], "about": "Plane-wave PAW DFT on slabs in the DFT code, with no zero-point terms. A learned potential proposed the structures, r²SCAN+rVV10 converged them, and any other method is a single point on those. Where 17 saddles from the same search were set against experiments, mostly for small molecules on silicon and metals, r²SCAN+rVV10's energy from the gas was off by 0.38 eV on average (70% of their mean size), and too low in 16. Against seven measured activation energies of eliminations from silanes, halodisilanes and germanes in the gas, r²SCAN+rVV10 with zero-point terms was off by 0.18 eV on average (8%), and missed our mark on the changes between like reactions (0.28 eV off, or about 100% of their mean size). On those molecules ωB97M-V (7%) and CCSD(T) (5%) met our marks. The highest step of one atom's removal didn't predict the measured activation energies of eight whole etches of Si and SiO₂, and missed our mark. Three of those, all by halogens or their atoms, had a stage for which no path to a stable product was found, and the other five were off by 0.8 eV on average (about 80%). RPBE has no dispersion term, so can put a state that dispersion binds, as it does a large adsorbed molecule, far too high. The methods' agreement is therefore also counted without it."}], "members": [{"member": "HI", "note": "Its own record lists a doubt. Its layer is crowded, and the value includes that strain or its relief.", "r²SCAN+rVV10": -0.23, "HSE06-D3(BJ)": -0.3, "rev-vdW-DF2": -0.21, "RPBE": 0.04, "ωB97M-V on a cluster": -0.24}, {"member": "I₂", "note": "Its own record lists a doubt. Its layer is crowded, and the value includes that strain or its relief. In its product one of the surface's halogens bridges two atoms. In its product one of the surface's halogens bridges two atoms. In its product one of the etchant's halogens bridges two atoms.", "r²SCAN+rVV10": -0.37, "HSE06-D3(BJ)": -0.45, "rev-vdW-DF2": -0.36, "RPBE": -0.02}], "agreement": {"margin": 0.03, "all methods but RPBE and ωB97M-V on a cluster": {"on_each_member's_sign": {"agree": 2, "disagree": 0}, "on_each_pair's_order": {"agree": 1, "disagree": 0}}, "all methods": {"on_each_member's_sign": {"agree": 0, "disagree": 1, "too_close_to_tell": 1}, "on_each_pair's_order": {"agree": 1, "disagree": 0}}, "HSE06-D3(BJ) against r²SCAN+rVV10": {"on_each_member's_sign": {"agree": 2, "disagree": 0}, "on_each_pair's_order": {"agree": 1, "disagree": 0}, "mean_difference": -0.075, "mean_absolute_difference_as_percent_of_the_mean_size": 25.0, "mean_absolute_difference_in_changes_between_members_as_percent_of_their_mean_size": 7.1}, "rev-vdW-DF2 against r²SCAN+rVV10": {"on_each_member's_sign": {"agree": 2, "disagree": 0}, "on_each_pair's_order": {"agree": 1, "disagree": 0}, "mean_difference": 0.015, "mean_absolute_difference_as_percent_of_the_mean_size": 5.0, "mean_absolute_difference_in_changes_between_members_as_percent_of_their_mean_size": 7.1}, "RPBE against r²SCAN+rVV10": {"on_each_member's_sign": {"agree": 0, "disagree": 1, "too_close_to_tell": 1}, "on_each_pair's_order": {"agree": 1, "disagree": 0}, "mean_difference": 0.31, "mean_absolute_difference_as_percent_of_the_mean_size": 103.3, "mean_absolute_difference_in_changes_between_members_as_percent_of_their_mean_size": 57.1}}}]}